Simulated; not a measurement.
{"formula": "MnTcO4F", "space_group": "C2/m", "property": "effective masses", "method": {"name": "r²SCAN+U without spin–orbit coupling or phonons, as the bare bands' conductivity masses, averaged over each edge's carriers at 300 K", "program": "The DFT code and BoltzTraP2 26.3.1"}, "notes": ["A carrier's mass is the harmonic mean over directions.", "The distance to the next band is the least at one k-point, among the states within 0.1 eV of the edge.", "The moments are held in their order, which a real crystal may have lost at 300 K. Another order, even of nearly the same energy, can halve or double a heavy mass.", "Values are capped at 50 mₑ. A heavier mass is only rough, and the interpolation's noise can make it far too light.", "These masses can depend strongly on the U, and with the same U two codes differed by a quarter in one of our tests. Real carriers in such a crystal may hop as small polarons, which are left out.", "The remaining notes are on the crystal's structure and ground state.", "In our tests on oxides, the gap in r²SCAN with a U missed measured ones by 0.5 eV on average, and was about as often too wide as too narrow.", "r²SCAN+U can choose the wrong magnetic order, or give one to a crystal that really has none."], "caution": "Some of these results are doubtful; see the notes after them.", "structure": {"cell": {"a": 8.792, "b": 7.122, "c": 8.083, "beta": 116.47}, "sites": [["Mn", "4i", 0.1683, 0, 0.1804], ["Tc", "4i", 0.3592, 0, 0.7007], ["O", "4i", 0.2166, 0, 0.47], ["O", "4i", 0.4376, 0, 0.2793], ["O", "8j", 0.1694, 0.3032, 0.1949], ["F", "4i", 0.0871, 0, 0.9033]], "relaxed_in": "r²SCAN+U (U = 1.7 eV on Mn)", "starting_structure": "a calculated one from the Alexandria database"}, "values": {"electron_mass_mₑ": 13, "electron_masses_by_direction_mₑ": {"along b": 8.3, "along [101]": 12, "at 5° from [10−1]": 34}, "electron_density_of_states_mass_mₑ": 9.1, "effective_density_of_conduction_states_at_300_K_per_cm3": 6.9e+20, "distance_to_the_next_conduction_band_of_its_spin_eV": 0.02, "hole_mass_mₑ": 3.1, "hole_masses_by_direction_mₑ": {"at 2° from [101]": 1.1, "at 7° from [10−1]": 23, "along b": "over 50"}, "hole_density_of_states_mass_mₑ": 6.9, "effective_density_of_valence_states_at_300_K_per_cm3": 4.6e+20, "distance_to_the_next_valence_band_of_its_spin_eV": 0.28}, "ground_state": {"method": "r²SCAN+U", "program": "dft", "energy_above_hull_meV_per_atom": 37, "magnetic_order": "antiferromagnetic"}, "notes_on_the_results": {"notes": ["Holes: 1.10 mₑ at 2° from [101], 22.7 at 7° from [10−1] and 850 along b, with a harmonic mean of 3.14. Their density-of-states mass, with all bands and valleys, is 6.95 mₑ. At the edge's own wavevector, the next band of its spin lies 0.40 eV lower. Among the states within 0.1 eV of the edge, that vertical distance falls to about 0.28 eV.", "The magnetic cell is twice as large as the crystal's primitive cell. That folds the bands, so the next band can be the same one, brought from another wavevector."], "on_the_method": {"known_error": "We have no test on magnets or on bands as narrow as its electrons' and holes', whose masses depend strongly on the functional and the U, and whose real carriers often hop as small polarons."}}, "run_times": {"this_property": ["r²SCAN+U single point with band energies, 5 runs (28 atoms, 90 k-points, spin-polarised): from 14 s (bands at 40 k-points) to 5.9 min (bands at 320 k-points) on 16 vCPUs, summing to 12 min.", "BoltzTraP2, band interpolation and Boltzmann transport (28 atoms, 22 bands, 492 irreducible k-points): 7 s on 4 vCPUs (Intel Xeon).", "Together these used 3.1 vCPU-hours."]}}